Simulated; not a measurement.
{"reaction": "SiMe2F2 → SiMeF2 + Me", "what": "Loss of Me from difluorodimethylsilane as a radical, in the gas", "ligands": {"Me": "methyl"}, "about": "Each species is calculated as one uncharged molecule in vacuum, in its lowest form found, whatever its form in a real solid, liquid or vapour. Molecules are chosen to fill series, and some have never been made.", "series": ["Loss of Me from MMe2F2 as a radical, in the gas", "Loss of X from SiF2X2 as a radical, in the gas", "Loss of Me from SiMe2Z2 as a radical, in the gas", "Loss of Me from SiMeₙF₄₋ₙ as a radical, in the gas"], "method": {"program": "The DFT code, in Gaussian basis sets, with all electrons and scalar relativity (X2C).", "structures": "Shapes, conformers and spins were searched with the learned potential OrbMol-v2. The lowest few of each spin were then relaxed in PBE0-D3(BJ), which also gave the harmonic vibrations. That used x2c-TZVPPall on C and H, and the energies' basis on other atoms.", "energies": "Single points on those structures, each with a search for lower electronic states, in x2c-TZVPPall (quadruple zeta from K on) with added diffuse functions, and with no counterpoise correction. Open shells are unrestricted, and so is a singlet where that lowers it. Each species has the spin that is lowest in ωB97M-V, which is the main method. ωB97M(2) is a double hybrid.", "CCSD(T)": "On restricted Hartree–Fock orbitals, in x2c-TZVPPall, plus MP2's change on going to x2c-QZVPPall with added diffuse functions. Hf to Hg instead have cc-pwCVTZ-PP and cc-pwCVQZ-PP, with core potentials. The valence is correlated, with any shells just under it, and the rest is frozen. It isn't extrapolated to a complete basis.", "thermal_terms": "An ideal gas at 1 bar, of rigid rotors with PBE0-D3(BJ)'s unscaled harmonic vibrations. The entropy of modes under about 100 cm⁻¹ is damped by Grimme's formula. Only one conformer counts, so entropies and free energies of floppy molecules are rough. All the methods share these terms, and the spin–orbit shift.", "charges_and_bond_orders": "Intrinsic charges and spin populations come from the DFT code's own form of intrinsic atomic orbitals, and bond orders are Wiberg–Mayer indices in similar orbitals.", "spin_orbit_coupling": "Only degenerate radicals' first-order lowering is counted, from their PBE0 orbitals, or for a free atom from the DFT code's built-in PBE atom."}, "check_against_measurements": "On 36 measured main-group bond enthalpies (nearly all to H, halogens or alkyls, and none of them to Ga or In), ωB97M-V is off by a mean of 10 kJ/mol (3.1%), and passes the marks that were set beforehand. Its changes between like molecules are 18% off, and 40 of the 40 clear ones have the right sign. The other methods' mean errors are PBE0-D3(BJ) 4.7% on 39, r²SCAN-D4 5.4% on 39, ωB97M(2) 3.3%, CCSD(T) 3.3% on 38. Cases that the two ωB97M functionals were probably fitted to don't count for those.", "check_of_the_search": "Of 139 random reactions that were searched again, with 2.5 times the effort and other random starts, 0 of 263 species and 2 of 32 saddles came out over 4 kJ/mol lower. The largest fall in a barrier was 41 kJ/mol (13%). The reaction enthalpies moved by a mean of 0.1 kJ/mol (0.04%). That leaves out 1 whose repeat hadn't ended.", "products_less_reactants": {"enthalpy_at_298_K_kJ_per_mol": {"ωB97M-V": 417.3, "PBE0-D3(BJ)": 396.1, "r²SCAN-D4": 380.7, "ωB97M(2)": 415.1, "CCSD(T)": 408.9}, "agreement": "The 5 values agree on its sign. They span 37 kJ/mol, or 9% of ωB97M-V's.", "its_parts_kJ_per_mol": {"ωB97M-V electronic energy": 432.7, "spin–orbit shift": 0.0, "PBE0-D3(BJ) zero-point energy": -20.8, "heating to 298 K": 5.4}, "PBE0-D3(BJ)_entropy_at_298_K_J_per_mol_K": 169, "ωB97M-V_Gibbs_energy_at_1_bar_kJ_per_mol": {"298 K": 367, "500 K": 333, "700 K": 298}, "D3(BJ)_dispersion's_part_of_PBE0's_value_kJ_per_mol": 5.8}, "the_broken_bond_in_PBE0-D3(BJ)": {"ligand": "Me", "distances_Å": {"Si–C": 1.844}, "bond_order": 0.86, "relaxed_force_constant_N_per_m": 315, "ligand's_intrinsic_charge_e": -0.3, "ligand's_Bader_charge_e": -0.69, "electronic_energy_to_part_the_unrelaxed_fragments_kJ_per_mol": 446, "their_relaxation_afterwards_kJ_per_mol": {"the rest": 0, "the ligand": -35}}, "ceilings_on_the_rate": {"method": "A rough ceiling, as no path was searched: the equilibrium constant, times the rate at which the two products would rejoin if every collision of hard spheres 5 Å across did so, and at most kT/h. A barrier to rejoining, a change of spin or the need to line up makes the real rate lower, perhaps by powers of ten. It's the forward rate alone, in the high-pressure limit, so a small molecule at a reactor's pressure can be far slower, and a surface far faster. The rates aren't checked against measurements, and an error of 10 kJ/mol changes one 8-fold at 300 °C. The methods share their entropies, whose error can be tenfold too, and isn't in the spread.", "200 °C": {"log10_of_the_rate_per_s": {"ωB97M-V": -27.2, "PBE0-D3(BJ)": -24.8, "r²SCAN-D4": -23.2, "ωB97M(2)": -26.9, "CCSD(T)": -26.3}, "spread_across_methods_in_powers_of_ten": 4.0, "in_ωB97M-V": {"set_by": "the products' parting", "ΔH_kJ_per_mol": 418, "log10_of_the_prefactor_of_exp(−ΔH/RT)_per_s": 18.9}}, "300 °C": {"log10_of_the_rate_per_s": {"ωB97M-V": -19.2, "PBE0-D3(BJ)": -17.2, "r²SCAN-D4": -15.8, "ωB97M(2)": -19.0, "CCSD(T)": -18.4}, "spread_across_methods_in_powers_of_ten": 3.3, "in_ωB97M-V": {"set_by": "the products' parting", "ΔH_kJ_per_mol": 417, "log10_of_the_prefactor_of_exp(−ΔH/RT)_per_s": 18.8}}, "400 °C": {"log10_of_the_rate_per_s": {"ωB97M-V": -13.6, "PBE0-D3(BJ)": -11.9, "r²SCAN-D4": -10.7, "ωB97M(2)": -13.4, "CCSD(T)": -12.9}, "spread_across_methods_in_powers_of_ten": 2.8, "in_ωB97M-V": {"set_by": "the products' parting", "ΔH_kJ_per_mol": 417, "log10_of_the_prefactor_of_exp(−ΔH/RT)_per_s": 18.8}}}, "species": [{"species": "SiMe2F2", "name": "difluorodimethylsilane", "formula": "C2H6F2Si", "spin": "singlet", "starts_relaxed": {"by the learned potential": 16, "by DFT, until clearly higher": 1}, "in_PBE0-D3(BJ)": {"bonds_to_the_centre": [{"ligand": "Me", "count": 2, "distances_Å": {"Si–C": 1.844}, "bond_order": 0.86, "relaxed_force_constant_N_per_m": 315, "ligand's_intrinsic_charge_e": -0.3}, {"ligand": "F", "count": 2, "distances_Å": {"Si–F": 1.597}, "bond_order": 0.67, "relaxed_force_constant_N_per_m": 517, "ligand's_intrinsic_charge_e": -0.56}], "angles_degrees": {"C–Si–C": [116], "C–Si–F": [109], "F–Si–F": [106]}, "centre's_charge_e": {"intrinsic": 1.73, "Bader": 3.1}, "dipole_moment_D": 2.39, "highest_filled_level_eV": -8.99, "orbital_gap_eV": 8.68, "zero_point_energy_kJ_per_mol": 209.3, "entropy_at_298_K_J_per_mol_K": 337, "strongest_harmonic_infrared_bands_[cm⁻¹,km/mol]": [[321, 51], [830, 171], [912, 194], [945, 209], [1289, 95]], "atoms_Å": "Si 0.000 0.000 0.000; C 0.256 0.069 -1.825; H -0.330 -0.702 -2.329; H 1.308 -0.089 -2.069; H -0.044 1.040 -2.223; C -1.732 0.249 0.581; H -2.108 1.227 0.274; H -2.394 -0.515 0.168; H -1.782 0.191 1.669; F 0.521 -1.411 0.536; F 0.933 1.098 0.689"}}, {"species": "SiMeF2", "name": "difluoro(methyl)silicon", "formula": "CH3F2Si", "spin": "doublet", "⟨S²⟩_in_ωB97M-V": 0.751, "starts_relaxed": {"by the learned potential": 24, "by DFT, until clearly higher": 3}, "in_PBE0-D3(BJ)": {"bonds_to_the_centre": [{"ligand": "Me", "count": 1, "distances_Å": {"Si–C": 1.859}, "bond_order": 0.92, "relaxed_force_constant_N_per_m": 276, "ligand's_intrinsic_charge_e": -0.27}, {"ligand": "F", "count": 2, "distances_Å": {"Si–F": 1.598}, "bond_order": 0.7, "relaxed_force_constant_N_per_m": 509, "ligand's_intrinsic_charge_e": -0.55}], "angles_degrees": {"C–Si–F": [109], "F–Si–F": [106]}, "centre's_charge_e": {"intrinsic": 1.38, "Bader": 2.36}, "centre's_intrinsic_spin_population": 0.79, "dipole_moment_D": 2.19, "highest_filled_level_eV": -6.55, "orbital_gap_eV": 4.07, "zero_point_energy_kJ_per_mol": 110.3, "entropy_at_298_K_J_per_mol_K": 311, "strongest_harmonic_infrared_bands_[cm⁻¹,km/mol]": [[326, 18], [777, 64], [867, 139], [919, 173], [1257, 19]], "atoms_Å": "Si 0.000 0.000 0.000; C 0.975 -1.160 -1.077; H 1.967 -0.754 -1.275; H 0.445 -1.286 -2.025; H 1.080 -2.132 -0.595; F -1.468 -0.598 0.204; F -0.189 1.385 -0.775"}}, {"species": "Me", "name": "methyl radical", "formula": "CH3", "smiles": "[CH3]", "spin": "doublet", "⟨S²⟩_in_ωB97M-V": 0.753}], "run_times": ["search over shapes, conformers and spins, with the learned potential OrbMol-v2, 3 runs (4 to 11 atoms): 14 to 19 s each on 4 vCPUs (AMD EPYC).", "PBE0-D3(BJ) relaxations and vibrations, in the DFT code, 3 runs (4 to 11 atoms): 14 to 85 s each on 4 vCPUs (AMD EPYC, Intel Xeon).", "single points in four functionals, with PBE0's charges and bond orders, in the DFT code, 3 runs (4 to 11 atoms): 15 to 46 s each on 4 vCPUs (AMD EPYC).", "CCSD(T) in a triple-zeta basis, and MP2 in a quadruple-zeta one, in the DFT code, 2 runs (7 to 11 atoms): 37 to 63 s each on 8 vCPUs (AMD EPYC).", "CCSD(T) in a triple-zeta basis, and MP2 in a quadruple-zeta one, in the DFT code (4 atoms): 4 s on 4 vCPUs (AMD EPYC).", "PBE0-D3(BJ) single points of the two unrelaxed fragments, in the DFT code (7 atoms): 6 s on 4 vCPUs (AMD EPYC)."]}